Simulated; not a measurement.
{"formula": "CeZnSbO", "space_group": "P4/nmm", "property": "electronic permittivity and Born charges", "method": {"name": "HSE06 perturbation theory, with the ions held, on the structure from r²SCAN, in its magnetic order and averaged over that order's domains", "program": "dft", "known_error": "In our tests of HSE06 on 15 magnetic insulators, beside four in which it gave no value or didn't finish, the electronic permittivity was typically 6% from the measured one, and no crystal's mean error was much over 10%, except in two compounds of Eu, whose values were 20 and 51% too high."}, "notes": ["HSE06, or a U, can also open a gap in a crystal that is really a metal, and an insulator's response then doesn't apply to it.", "The structure's stability wasn't tested in HSE06.", "The remaining notes are on the crystal's structure and ground state.", "r²SCAN leaves the 4f electron of trivalent Ce at the Fermi level, which can make an insulator a metal. A partly filled 4f shell has several states in r²SCAN, and a calculation can end in one that is up to 0.1 eV per atom above the lowest.", "r²SCAN can give a metal moments that are too large, or that the real one lacks, and can choose the wrong order."], "caution": "Some of these results are doubtful; see the notes after them.", "values": {"electronic_permittivity": null, "refractive_index": null, "principal_refractive_indices": null, "birefringence": null, "reflectance_below_the_gap": null, "electronic_polarisability_Å3_per_formula_unit": null, "electronic_permittivity_tensor": null, "born_charges_e": null}, "structure": {"origin_choice": 2, "cell": {"a": 4.191, "c": 9.551}, "sites": [["Ce", "2c", 0.25, 0.25, 0.3809], ["Zn", "2a", 0.75, 0.25, 0], ["Sb", "2c", 0.25, 0.25, 0.8199], ["O", "2b", 0.75, 0.25, 0.5]], "relaxed_in": "r²SCAN", "starting_structure": "a calculated one from the Materials Project"}, "ground_state": {"method": "r²SCAN", "program": "dft", "energy_above_hull_meV_per_atom": 0, "magnetic_order": "ferromagnetic", "kind_of_order_is_decided_in_this_method": false}, "notes_on_the_results": {"notes": ["The field's first k-mesh was too coarse, so HSE06's response is from a finer one.", "The numbers that follow are only as calculated, and are too unsure to count as results. The response to a field didn't converge with the k-points of our usual mesh, nor with those of a finer one.", "Electronic permittivity ε∞, with the ions held: 10.91 in the plane of a and b and 8.02 along c, with a mean of 9.95. Well below the gap and above the vibrations, the mean gives a refractive index of 3.154, and the birefringence is 0.471, with the lower index for a field along c.", "Born charges in e, as means over directions: Ce +5.17, Zn +1.64 (principal values +0.90, +2.01 and +2.01), Sb −2.98 (principal values −3.41, −3.41 and −2.13), O −3.82 (principal values −4.39, −3.53 and −3.53).", "The crystal has no gap in r²SCAN, and a separate run found one of 0.62 eV in HSE06. That gap is without spin–orbit coupling, which could narrow or close it.", "Where the gap without exact exchange is narrow or closed, as it is here, HSE06's electronic permittivity can be far off.", "The remaining notes are on the crystal's structure and ground state.", "The magnetic order is undecided, since the lowest states are too close to rank with confidence.", "A distortion to a lower symmetry strains the crystal by up to 0.4% and shifts atoms by up to 0.03 Å, which is averaged out in the structure that is given.", "The ground state's bands, in r²SCAN, touch or overlap only slightly, and that functional can close a real gap."]}, "run_times": {"this_property": ["HSE06 single point (8 atoms, 60 k-points, spin-polarised): 6.7 min on 16 vCPUs (AMD EPYC).", "HSE06 DFPT permittivity and Born charges with their ground state, 2 runs (8 atoms, spin-polarised): 2.6 h (216 k-points) and 4.9 h (60 k-points) on 32 vCPUs (Intel Xeon).", "PBEsol+U single point, 4 runs (16 atoms, spin-polarised): from 24 s (16 k-points, light settings) to 3.0 min (36 k-points) on 4 vCPUs (Intel Xeon), summing to 5.8 min.", "PBEsol+U single point, 3 runs (spin-polarised): from 22 s (8 atoms, 576 k-points) to 2.4 min (16 atoms, 36 k-points) on 16 vCPUs (AMD EPYC), summing to 3.5 min.", "PBEsol+U search for the lowest filling of the orbitals, 2 runs (16 atoms, 8 k-points, spin-polarised, light settings): 24 s to 15 min each on 4 vCPUs (Intel Xeon).", "PBEsol+U single point with band energies, 6 runs (8 atoms, 576 k-points, spin-polarised): from 17 s (bands at 15 k-points) to 43 s (bands at 373 k-points) on 16 vCPUs, summing to 2.9 min.", "Together these used 246 vCPU-hours."]}}